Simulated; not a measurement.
{"material": "ZrO2 with In on 3.12% of the cation sites and Nb on 3.12% of the cation sites, stress-free", "series": ["Fluorite oxides with 1 In on cation sites and 1 Nb on cation sites, in a cell of 32 formula units, stress-free: the host changes", "ZrO2 with 1 X on cation sites and 1 Nb on cation sites, in a cell of 32 formula units, stress-free: the element X changes", "ZrO2 with n In on cation sites and n Nb on cation sites, in a cell of 32 formula units, stress-free: the number n changes"], "method": "Plane-wave PAW DFT in our DFT code, with static nuclei, in a neutral periodic cell of 32 formula units, Zr30InNbO64. Structures were searched with the learned potential PET-MAD, which also proposed the steps, and relaxed on r²SCAN+rVV10's forces at the k-point (¼, ¼, ¼). Values in r²SCAN, PBEsol and LDA are each relaxed again in that functional, on its own lattice, and HSE06's are single points on the r²SCAN+rVV10 structures. Energies, gaps and charges are taken on four k-points that include Γ, after a search for lower electronic states, which also tries spin in the main method, and in the others if the gap is narrow. A gap is between the last filled and the first empty level there, a defect's included. The smooth cutoff is centred at 570 eV, or 510 eV in HSE06. The cell's edges are free and its angles held. The polar phase's long axis is a, its polar and spacer layers alternate along b, and its polar axis is c. Space groups are those of the pure oxides. The starting state was tested for a plateau by relaxing its atoms further, towards 0.001 eV/Å, and then its cell if they moved, and any fall of over 0.5 meV per formula unit was kept. The reversed states and any minimum on a route weren't tested so. The cations are in one fixed quasi-random arrangement. Coordinations are Hoppe's effective ones, with their weighted bond lengths. The dopants' and vacancies' sites aren't searched again in the reversed state, so it can differ in energy. Uniform reversal is a climbing elastic band on which the rows of anions along c are held in step, as is the ions' net shift along a and b. The atoms are otherwise free. A barrier is its top over the starting state. That top wasn't tested for a second unstable direction, so a lower way may lie beside it. The polarisation is half the charge that a reversal moves along c, by Berry phases. Those phases, and the images' and the reversed state's energies, are at (¼, ¼, ¼). The steepest slope is the field along c at which the band's own path would run downhill throughout. Nothing is relaxed in a field, so it only estimates the intrinsic coercive field. Real films switch by nuclei and moving walls, at lower fields. The free path holds no atoms, and its barrier depends on the cell's size. It was searched with PET-MAD, on which its way between the saddles rests. The other methods have only the saddle that is highest in the main one.", "known_errors": ["The checks against measurements give mean differences, for r²SCAN+rVV10 unless another method is named. Our marks were set beforehand. A value's is in brackets, and changes between compositions or stresses have to be within 50% of their size, with 80% going the right way.", "The polarisation by the tetragonal route, against spontaneous ones inferred from Y-doped HfO2 films: 12% off on 3 values (mark 20%). This met our marks.", "That polarisation, against √3 times the remanent one of (111) HfO2 films with Ce, Y or Zr: 2.1 times as large on 5 values (mark 20%); the changes are 46% off; 2 of 2 go the right way. This missed our marks. A remanent value counts only the part of a film that is polar and switches.", "The steepest slope of a uniform reversal's energy against its polarisation, on the route where it's least, against the coercive fields along c of (111) HfO2 films with Ce, Y or Zr: 7.7 times as large on 5 values (mark 50%). This missed our marks. Films switch by nuclei and moving walls.", "Barriers have no measured values. Other dopants weren't checked, nor the effects of vacancies or strain.", "VASP's r²SCAN+rVV10 differs by 4% on 22 barriers (of 74 meV per formula unit on average).", "In undoped crystals, on 24 barriers (of 106 meV per formula unit on average), the differences from the RPA are 5% for r²SCAN+rVV10, 7% for r²SCAN, 5% for PBEsol, 9% for LDA and 12% for HSE06.", "The free path is searched twice, the second time harder, and the lower sound one is kept. ", "Our DFT code warns that the Berry phases' mesh is coarse, but 2×2×4 k-points changed 15 polarisations by 0.3% at most.", "Another quasi-random arrangement of the dopants changed 48 uniform barriers by 11% on average, and 37 meV per formula unit at most."], "doubts": ["Some of these results are doubtful; see the notes after them."], "starting_state": {"r²SCAN+rVV10": {"a_b_c_A": [5.27, 5.057, 5.082], "volume_per_cation_site_A3": 33.86, "by_element": {"In": {"coordination": 6.6, "bond_A": 2.201, "bader_charge_e": 2.04}, "Zr": {"coordination": 6.7, "bond_A": 2.145, "bader_charge_e": 2.69}, "Nb": {"coordination": 6.4, "bond_A": 2.043, "bader_charge_e": 2.88}, "O": {"coordination": 3.4, "bond_A": 2.141, "bader_charge_e": -1.34}}, "mean_anion_shifts_from_fluorite_A": {"tetragonal_along_a": 0.36, "polar_along_c": 0.286, "antipolar_along_c": 0.281}}, "gap_eV": {"r²SCAN+rVV10": 3.57, "HSE06": 4.66}}, "uniform_reversal": {"by the tetragonal structure": {"motion": "The threefold oxygens go back through their fluorite sites, and the same layers end polar.", "barrier_meV_per_formula_unit": {"r²SCAN+rVV10": 39.4, "r²SCAN": 37.3, "PBEsol": 39.0, "LDA": 37.8, "HSE06": 37.3}, "polarisation_uC_per_cm2": {"r²SCAN+rVV10": 53.5, "r²SCAN": 51.3, "PBEsol": 54.2, "LDA": 56.4}, "steepest_slope_as_a_field_there_and_back_MV_per_cm": {"r²SCAN+rVV10": [10.2, 10.5], "r²SCAN": [9.6, 9.8], "PBEsol": [10.1, 10.3], "LDA": [10.7, 10.9]}, "reversed_state's_energy_meV_per_formula_unit": {"r²SCAN+rVV10": -0.8, "r²SCAN": -0.8, "PBEsol": -0.7, "LDA": -0.6}, "r²SCAN+rVV10": {"tetragonal_minimum": "yes", "anions'_mean_travel_against_the_cations_A": 0.573, "effective_charge_of_an_anion_over_that_travel_e": -1.97, "images": {"charge_switched_uC_per_cm2": [0.0, 7.5, 14.6, 21.9, 29.3, 40.2, 53.7, 67.0, 77.7, 85.1, 92.4, 99.5, 107.0], "energy_meV_per_formula_unit": [0.0, 6.6, 21.0, 34.4, 39.2, 32.7, 25.7, 32.9, 39.4, 34.5, 20.6, 5.9, -0.8], "largest_force_left_eV_per_A": 0.04}}, "top": {"r²SCAN+rVV10": {"a_b_c_A": [5.249, 5.087, 5.093], "volume_per_cation_site_A3": 33.99, "by_element": {"In": {"coordination": 6.0, "bond_A": 2.177, "bader_charge_e": 2.03}, "Zr": {"coordination": 6.3, "bond_A": 2.136, "bader_charge_e": 2.69}, "Nb": {"coordination": 4.9, "bond_A": 1.962, "bader_charge_e": 2.86}, "O": {"coordination": 3.1, "bond_A": 2.13, "bader_charge_e": -1.34}}, "mean_anion_shifts_from_fluorite_A": {"tetragonal_along_a": 0.312, "polar_along_c": -0.122, "antipolar_along_c": -0.089}}, "gap_eV": {"r²SCAN+rVV10": 3.78, "HSE06": 4.88}}}, "with the layers changing roles": {"motion": "The spacer layers turn polar as the polar ones turn into spacers. Halfway is the Pbcn structure, or the tetragonal one where the antipolar shift vanishes.", "barrier_meV_per_formula_unit": {"r²SCAN+rVV10": 96.9, "r²SCAN": 67.4, "PBEsol": 96.0, "HSE06": 47.4}, "HSE06_along_the_band": {"about": "The r²SCAN+rVV10 top is image 6, where the start is 0. HSE06 was run on each inner image whose r²SCAN+rVV10 energy over the start is positive and exceeds 80% of HSE06's at that top, and its highest counts as its top. Its own path wasn't relaxed.", "energy_by_image_meV_per_formula_unit": {"2": 27.0, "3": 45.6, "4": 47.0, "5": 36.4, "6": 29.7, "7": 37.2, "8": 47.4, "9": 45.6, "10": 26.5}}, "another_way": "In r²SCAN+rVV10 this band keeps an antipolar shift halfway, as the Pbcn structure does. A second band to the same state, begun by the tetragonal structure, has a barrier of 40.2 meV per formula unit. So this route's other values aren't for the lowest way to that state.", "polarisation_uC_per_cm2": {"r²SCAN+rVV10": 53.5, "r²SCAN": 51.3, "PBEsol": 54.2, "LDA": 56.4}, "steepest_slope_as_a_field_there_and_back_MV_per_cm": {"r²SCAN+rVV10": [15.0, 14.8], "r²SCAN": [11.7, 11.6], "PBEsol": [14.6, 14.3]}, "reversed_state's_energy_meV_per_formula_unit": {"r²SCAN+rVV10": -0.3, "r²SCAN": -0.3, "PBEsol": -0.3, "LDA": -0.3}, "no_field": "In LDA the band takes another way, or is too irregular for one.", "antipolar_shift_near_halfway_A": {"r²SCAN+rVV10": 0.36, "r²SCAN": 0.38, "PBEsol": 0.36, "LDA": 0.0}, "r²SCAN+rVV10": {"anions'_mean_travel_against_the_cations_A": 0.573, "effective_charge_of_an_anion_over_that_travel_e": -1.97, "images": {"charge_switched_uC_per_cm2": [0.0, 10.9, 23.1, 34.2, 43.9, 52.8, 53.4, 54.0, 62.7, 72.6, 83.9, 96.3, 107.0], "energy_meV_per_formula_unit": [0.0, 12.0, 44.8, 77.8, 94.4, 96.7, 97.0, 96.7, 94.3, 77.2, 44.0, 11.4, -0.3], "largest_force_left_eV_per_A": 0.04}}, "top": {"r²SCAN+rVV10": {"a_b_c_A": [5.67, 4.993, 5.199], "volume_per_cation_site_A3": 36.81, "by_element": {"In": {"coordination": 5.8, "bond_A": 2.152, "bader_charge_e": 2.03}, "Zr": {"coordination": 5.7, "bond_A": 2.094, "bader_charge_e": 2.7}, "Nb": {"coordination": 5.6, "bond_A": 1.983, "bader_charge_e": 2.9}, "O": {"coordination": 2.9, "bond_A": 2.091, "bader_charge_e": -1.34}}, "mean_anion_shifts_from_fluorite_A": {"tetragonal_along_a": 0.555, "polar_along_c": 0.0, "antipolar_along_c": 0.359}}, "gap_eV": {"r²SCAN+rVV10": 4.13, "HSE06": 5.23}}}, "across the cation planes": {"motion": "The threefold oxygens go on through a plane of cations, by the Pbcm structure. That moves charge the opposite way to the other two routes.", "barrier_meV_per_formula_unit": {"r²SCAN+rVV10": 127.8, "r²SCAN": 140.9, "PBEsol": 133.1, "LDA": 129.3, "HSE06": 161.6}, "polarisation_uC_per_cm2": {"r²SCAN+rVV10": 66.8, "r²SCAN": 68.3, "PBEsol": 66.5, "LDA": 66.3}, "steepest_slope_as_a_field_there_and_back_MV_per_cm": {"r²SCAN+rVV10": [13.6, 13.6], "r²SCAN": [14.5, 14.5], "PBEsol": [14.3, 14.3], "LDA": [14.2, 14.2]}, "reversed_state's_energy_meV_per_formula_unit": {"r²SCAN+rVV10": -0.1, "r²SCAN": -0.1, "PBEsol": 0.0, "LDA": -0.1}, "r²SCAN+rVV10": {"anions'_mean_travel_against_the_cations_A": 0.697, "effective_charge_of_an_anion_over_that_travel_e": -2.02, "images": {"charge_switched_uC_per_cm2": [0.0, 8.7, 19.2, 32.6, 48.9, 66.7, 84.6, 101.0, 114.5, 124.9, 133.5], "energy_meV_per_formula_unit": [0.0, 7.9, 32.3, 70.3, 110.3, 127.7, 110.1, 69.8, 31.5, 7.6, -0.1], "largest_force_left_eV_per_A": 0.04}}, "top": {"r²SCAN+rVV10": {"a_b_c_A": [5.295, 5.005, 4.982], "volume_per_cation_site_A3": 33.01, "by_element": {"In": {"coordination": 5.9, "bond_A": 2.167, "bader_charge_e": 2.02}, "Zr": {"coordination": 6.1, "bond_A": 2.128, "bader_charge_e": 2.68}, "Nb": {"coordination": 5.7, "bond_A": 2.001, "bader_charge_e": 2.86}, "O": {"coordination": 3.0, "bond_A": 2.11, "bader_charge_e": -1.33}}, "mean_anion_shifts_from_fluorite_A": {"tetragonal_along_a": 0.37, "polar_along_c": 0.622, "antipolar_along_c": 0.622}}, "gap_eV": {"r²SCAN+rVV10": 3.78, "HSE06": 4.8}}}}, "easiest_uniform_route": {"r²SCAN+rVV10": "by the tetragonal structure or with the layers changing roles (within 2 meV)", "note": "r²SCAN+rVV10 counts the second band with the layers changing roles. The other methods have only the first bands."}, "lowest_free_path_found": {"search": "PET-MAD relaxed 14 paths, towards 3 reversed states. The one that was kept, by its r²SCAN+rVV10 top, began as the route by the tetragonal structure, taken as a moving front. It has 2 high summits in PET-MAD, of which r²SCAN+rVV10 refined 1. No path began from the second, lower band with the layers changing roles, which might have led to a lower one.", "barrier_meV_per_formula_unit": {"r²SCAN+rVV10": 36.8, "r²SCAN": 35.6, "PBEsol": 35.9, "LDA": 32.4, "HSE06": 35.2}, "r²SCAN+rVV10": {"barrier_eV_per_cell": 1.18, "barrier_over_the_lowest_uniform_one": 0.93, "rows_of_oxygen_at_the_top": {"under a fifth of the way": 0, "on their way": 7, "over four fifths of the way": 1}}, "top": {"r²SCAN+rVV10": {"a_b_c_A": [5.244, 5.086, 5.091], "volume_per_cation_site_A3": 33.95, "by_element": {"In": {"coordination": 6.0, "bond_A": 2.18, "bader_charge_e": 2.03}, "Zr": {"coordination": 6.4, "bond_A": 2.139, "bader_charge_e": 2.69}, "Nb": {"coordination": 5.3, "bond_A": 1.988, "bader_charge_e": 2.87}, "O": {"coordination": 3.2, "bond_A": 2.133, "bader_charge_e": -1.34}}, "mean_anion_shifts_from_fluorite_A": {"tetragonal_along_a": 0.311, "polar_along_c": -0.123, "antipolar_along_c": -0.087}}, "gap_eV": {"r²SCAN+rVV10": 3.81, "HSE06": 4.91}}}, "changes": {"from": "ZrO2, stress-free", "the barrier to uniform reversal by the tetragonal structure, in meV per formula unit": {"r²SCAN+rVV10": -2.8, "r²SCAN": -3.5, "PBEsol": -2.5, "LDA": -1.2, "HSE06": -3.8, "methods_agree_on_the_sign": "too close to tell"}, "the barrier to uniform reversal with the layers changing roles, in meV per formula unit": {"r²SCAN+rVV10": -12.2, "r²SCAN": -11.8, "PBEsol": -12.0, "HSE06": -12.1, "methods_agree_on_the_sign": "yes among these, but there is no value in LDA", "note": "The other case's record lists a doubt on this."}, "the barrier to uniform reversal across the cation planes, in meV per formula unit": {"r²SCAN+rVV10": -1.3, "r²SCAN": -1.5, "PBEsol": -1.7, "LDA": -1.4, "HSE06": -2.2, "methods_agree_on_the_sign": "too close to tell"}, "the barrier on the lowest free path found, in meV per formula unit": {"r²SCAN+rVV10": -5.4, "r²SCAN": -5.2, "PBEsol": -5.7, "LDA": -5.9, "HSE06": -5.7, "methods_agree_on_the_sign": "yes", "note": "The two paths differ in kind, as only one has its rows in step at its top."}, "the polarisation that reverses by the tetragonal structure, in μC/cm²": {"r²SCAN+rVV10": -0.2, "r²SCAN": -0.4, "PBEsol": -0.3, "LDA": 0.0, "methods_agree_on_the_sign": "too close to tell"}, "the polarisation that reverses across the cation planes, in μC/cm²": {"r²SCAN+rVV10": 0.3, "r²SCAN": 0.5, "PBEsol": 0.3, "LDA": 0.2, "methods_agree_on_the_sign": "too close to tell"}}, "r²SCAN+rVV10_structure_at_the_top_by_the_tetragonal_structure": {"cell_A": [[10.498, 0.0, 0.0], [0.0, 10.173, 0.0], [0.0, 0.0, 10.185]], "fractional_positions": {"In": "0.9954 0.9992 0.0273", "Zr": "0.9943 0.0033 0.5249; 0.0008 0.2440 0.2713; 0.0072 0.2436 0.7781; 0.9931 0.4979 0.0251; 0.9916 0.5058 0.5281; 0.0043 0.7511 0.2746; 0.0078 0.7460 0.7816; 0.2570 0.0037 0.2763; 0.2565 0.0027 0.7798; 0.2429 0.2465 0.0276; 0.2433 0.2456 0.5300; 0.2557 0.5022 0.7779; 0.2479 0.7469 0.0275; 0.2392 0.7493 0.5279; 0.4937 0.0057 0.0271; 0.4922 0.0027 0.5270; 0.5078 0.2476 0.2787; 0.5050 0.2485 0.7778; 0.4975 0.5046 0.0249; 0.4957 0.5032 0.5278; 0.5092 0.7506 0.2735; 0.5053 0.7475 0.7756; 0.7563 0.0016 0.2745; 0.7568 0.0037 0.7761; 0.7427 0.2449 0.0256; 0.7441 0.2455 0.5274; 0.7581 0.5034 0.2763; 0.7564 0.5032 0.7762; 0.7471 0.7498 0.0237; 0.7429 0.7488 0.5270", "Nb": "0.2583 0.5037 0.2798", "O": "0.1496 0.1193 0.1547; 0.1020 0.1289 0.4031; 0.1471 0.1154 0.6501; 0.1076 0.1166 0.9003; 0.0849 0.3547 0.1250; 0.1704 0.3740 0.3757; 0.0879 0.3593 0.6261; 0.1603 0.3611 0.8795; 0.1579 0.6077 0.1566; 0.1014 0.6227 0.4014; 0.1460 0.6158 0.6517; 0.1054 0.6166 0.9059; 0.0970 0.8521 0.1286; 0.1583 0.8700 0.3838; 0.0849 0.8580 0.6283; 0.1670 0.8538 0.8740; 0.3971 0.1388 0.1465; 0.3530 0.1339 0.3980; 0.3953 0.1351 0.6474; 0.3545 0.1318 0.8988; 0.3314 0.3957 0.1412; 0.4134 0.3914 0.3813; 0.3402 0.3875 0.6354; 0.4076 0.3831 0.8909; 0.4017 0.6366 0.1438; 0.3458 0.6294 0.3903; 0.3956 0.6364 0.6414; 0.3556 0.6312 0.8943; 0.3432 0.8903 0.1328; 0.4100 0.8842 0.3835; 0.3363 0.8902 0.6309; 0.4119 0.8869 0.8834; 0.6447 0.1181 0.1491; 0.6023 0.1169 0.3994; 0.6452 0.1183 0.6492; 0.6028 0.1187 0.8988; 0.5856 0.3627 0.1314; 0.6638 0.3613 0.3807; 0.5884 0.3627 0.6319; 0.6587 0.3648 0.8820; 0.6516 0.6192 0.1471; 0.5997 0.6178 0.3969; 0.6459 0.6179 0.6481; 0.6039 0.6184 0.8970; 0.5928 0.8656 0.1306; 0.6605 0.8620 0.3806; 0.5867 0.8622 0.6302; 0.6605 0.8624 0.8796; 0.8912 0.1305 0.1481; 0.8514 0.1326 0.3967; 0.8977 0.1353 0.6450; 0.8508 0.1394 0.8909; 0.8368 0.3848 0.1313; 0.9169 0.3901 0.3788; 0.8365 0.3916 0.6278; 0.9111 0.3890 0.8775; 0.9036 0.6254 0.1516; 0.8508 0.6328 0.4006; 0.8957 0.6356 0.6507; 0.8545 0.6306 0.9004; 0.8429 0.8760 0.1411; 0.9106 0.8888 0.3819; 0.8356 0.8933 0.6269; 0.9076 0.8852 0.8800"}}, "notes_on_the_results": {"doubts": ["In LDA the band with the layers changing roles settled on another way than in r²SCAN+rVV10, so its top (37.9 meV per formula unit) isn't counted as this route's barrier.", "In r²SCAN+rVV10 the band with the layers changing roles turns sharply at its highest image, which thus wasn't climbing when the band ended. So that barrier is only that image's height, and may be no saddle's."]}, "run_times": ["tighter r²SCAN+rVV10 relaxations of the phases in our DFT code, 12 runs (96 atoms): 42 to 318 s each on 8 vCPUs (AMD EPYC, Intel Xeon).", "one route's r²SCAN+rVV10 relaxations and elastic bands in our DFT code, with starts and steps from PET-MAD, 4 runs (96 atoms): 418 to 799 s each on 8 vCPUs (AMD EPYC, Intel Xeon).", "a search for paths with PET-MAD, and its r²SCAN+rVV10 saddles in our DFT code, 2 runs (96 atoms): 1,114 to 2,186 s each on 16 vCPUs (Intel Xeon).", "r²SCAN+rVV10 single points in our DFT code, with a search for lower electronic states and Bader charges (96 atoms): 1,560 s on 16 vCPUs (Intel Xeon).", "the phases, bands and saddle relaxed again in r²SCAN, in our DFT code, with steps from PET-MAD (96 atoms): 4,487 s on 8 vCPUs (Intel Xeon).", "tighter r²SCAN relaxations of the phases in our DFT code (96 atoms): 152 s on 8 vCPUs (AMD EPYC).", "r²SCAN single points in our DFT code, with a search for lower electronic states (96 atoms): 1,436 s on 8 vCPUs (AMD EPYC).", "the phases, bands and saddle relaxed again in PBEsol, in our DFT code, with steps from PET-MAD (96 atoms): 726 s on 8 vCPUs (AMD EPYC).", "tighter PBEsol relaxations of the phases in our DFT code (96 atoms): 358 s on 8 vCPUs (Intel Xeon).", "PBEsol single points in our DFT code, with a search for lower electronic states (96 atoms): 186 s on 8 vCPUs (AMD EPYC).", "the phases, bands and saddle relaxed again in LDA, in our DFT code, with steps from PET-MAD (96 atoms): 5,185 s on 8 vCPUs (Intel Xeon).", "tighter LDA relaxations of the phases in our DFT code (96 atoms): 317 s on 8 vCPUs (AMD EPYC).", "LDA single points in our DFT code, with a search for lower electronic states (96 atoms): 264 s on 8 vCPUs (Intel Xeon).", "HSE06 single points in our DFT code, with a search for lower electronic states (96 atoms): 1,696 s on 16 vCPUs (AMD EPYC).", "r²SCAN+rVV10 single points in our DFT code, with a search for lower electronic states and Berry phases (96 atoms): 1,029 s on 16 vCPUs (AMD EPYC).", "r²SCAN single points in our DFT code, with a search for lower electronic states and Berry phases (96 atoms): 1,292 s on 8 vCPUs (AMD EPYC).", "PBEsol single points in our DFT code, with a search for lower electronic states and Berry phases (96 atoms): 548 s on 8 vCPUs (AMD EPYC).", "LDA single points in our DFT code, with a search for lower electronic states and Berry phases (96 atoms): 1,431 s on 8 vCPUs (Intel Xeon).", "r²SCAN+rVV10 single points in our DFT code, with a search for lower electronic states, 3 runs (96 atoms): 118 to 182 s each on 16 vCPUs (Intel Xeon).", "HSE06 single points in our DFT code, with a search for lower electronic states (96 atoms): 61 s on one H100."]}